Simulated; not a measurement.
{"material": "amorphous SiO₂/largely crystalline HfO₂ with an oxide layer of 75% Sm and 25% Al", "family": "dipole layers between amorphous silica and largely crystalline hafnia", "design": {"dopant": "Sm", "codopant": "Al", "share": 25}, "added_cations_1e14_per_cm2": {"Al": 1.81, "Sm": 5.44}, "method": "Learned potentials made this structure. NEP89 quenched the two films, and PET-MAD relaxed them, and then, with every mass set to 25 u, melted the middle of the stack at 5000 K, held it at 3200 K for 4.5 ps, cooled it to 1400 K in 9 ps and then to 100 K, and relaxed it. r²SCAN in our DFT code at 500 eV (PAW, Γ point, dipole correction) then relaxed it for up to 12 steps, towards 0.12 eV/Å. Atoms tagged 0 stayed where the potentials put them, and those tagged 2 moved as one body. The undoped stacks' and crystalline oxides' values were calculated beforehand in our DFT code, with the same PAW files. A threshold shift is the vacuum step of a blank, which is the same stack with a layer of HfO₂, less this stack's. The learned potential is poor for open 4f shells, so it melted Y in place of Sm, and only the DFT relaxation tells the two apart. There Sm is trivalent, with its 4f electrons held in the core, so their levels are left out of the gap.", "check_against_measurements": "This method missed its check: for six elements, differences between mean shifts were 0.32 V off, where 0.25 was allowed and predicting no change gives 0.44. That supports a large change's direction, and not its size. The other quantities are unchecked. Measured with Al alone, in other stacks: +40 mV for each 10¹⁴/cm² (Suarez-Segovia et al., IEEE Electron Device Letters), and +0.12 V for 0.56 nm of its oxide (Zheng et al., IEEE Transactions on Electron Devices, 2022). No measured shift was compared for Sm.", "limits": "There is no silicon channel, gate metal or fixed charge, and the layer was put at the interface by hand. The potentials have no explicit long-range electrostatics. PET-MAD's energies favour large dipoles more than r²SCAN's do, so it probably exaggerates differences between layers. The slab's free faces can set its gap. The melt's height is fixed by an assumed volume for each oxide, which the added thickness mostly repeats.", "note": "This is one small glass. Its step scatters from glass to glass by 0.6 to 1.2 V, depending on the layer, so only the mean of many is a prediction. A state's shares are as our DFT code divides it among the atoms, and another division would give other shares.", "caution": "Some of these results are doubtful; see the notes after them.", "zero_of_the_shifts": "The blank only adds HfO₂ to HfO₂, which should shift nothing, yet its vacuum step lies 0.26 ± 0.05 V from that of the stack with no layer, for an unknown cause. So the zero of these shifts is unsure by about that much, and those from the blank were mostly more negative than the measured ones.", "threshold_shift_of_all_cells_V": {"mean": -0.41, "standard_error": 0.08, "cells": 128, "mean_from_the_stack_with_no_layer": -0.145}, "r2SCAN": {"vacuum_step_hafnia_less_silica_eV": -0.427, "slab_gap_eV": 4.205, "highest_filled_state_shares": {"Si": 0.0, "O": 0.95, "Hf": 0.04, "Sm": 0.0, "Al": 0.0}, "lowest_empty_state_shares": {"Si": 0.03, "O": 0.44, "Hf": 0.48, "Sm": 0.05, "Al": 0.01}, "threshold_shift_V": -0.969, "largest_force_left_eV_per_angstrom": 0.522, "dopants": {"Al": {"effective_coordination_number": 4.12, "oxygen_bond_angstrom": 1.809, "share_of_its_oxygens_on_Si": 0.14, "share_of_its_oxygens_on_Hf": 0.57}, "Sm": {"effective_coordination_number": 5.2, "oxygen_bond_angstrom": 2.312, "share_of_its_oxygens_on_Si": 0.5, "share_of_its_oxygens_on_Hf": 0.42}}, "Si_O_Si_bridges": 44, "oxygens_on_one_Si": 8, "O_O_bonds": 0}, "structure_from_the_learned_potentials": {"cell_angstrom": [10.5, 10.5, 29.0], "elements": "Si O O Si O O O O O O O O O O Si O O O O Si O Si O Si O O O Si O O Si O Si Si O O O O O Si O O Si Si Si Si Si O O O O O O Si Si O O O Si Si Si Si O O O O O O Si Si O O O O Hf O O Hf Hf O O Hf O O O O O Hf Hf O O Hf Hf O O Hf O O O O O Hf O O O Hf Hf Hf O O Hf O O O Hf O O O O O O O O Hf O Hf Hf Hf Hf O O O O O O O O Hf Hf Hf Hf O O O O O O Sm O O Sm O Sm O Al Sm Sm Al O Sm O O O O", "tags": "10011111001101001000000010101101100110010001010000011001001111001111100122122122222111111222112121112121222112121222112211221121211122121222111111111111111111111111", "positions_angstrom": [[5.466, 5.255, 10.009], [6.033, 1.217, 6.399], [3.886, 8.082, 8.715], [4.686, 3.883, 12.434], [6.624, 0.1, 12.376], [0.803, 4.66, 12.336], [10.458, 0.666, 9.472], [6.8, 4.449, 10.467], [4.447, 2.524, 8.126], [1.002, 2.716, 5.362], [5.197, 2.353, 12.188], [8.403, 2.708, 11.906], [8.086, 0.843, 8.085], [1.372, 7.864, 9.74], [3.244, 1.565, 8.655], [6.092, 9.52, 7.931], [0.452, 7.228, 11.91], [9.304, 9.105, 8.134], [6.905, 5.936, 6.128], [1.547, 9.244, 5.966], [5.449, 5.414, 8.378], [9.769, 4.477, 8.595], [0.288, 3.91, 7.495], [2.596, 6.413, 6.089], [6.406, 1.716, 14.447], [10.462, 9.365, 5.687], [0.475, 1.816, 11.836], [6.982, 0.121, 7.101], [5.403, 7.994, 12.868], [4.338, 4.48, 10.898], [2.14, 1.703, 5.977], [8.869, 5.358, 11.616], [4.734, 8.017, 11.412], [4.805, 9.402, 8.902], [7.857, 9.764, 6.033], [8.97, 3.435, 9.526], [5.723, 4.873, 13.261], [8.753, 5.523, 7.905], [1.642, 5.239, 5.491], [5.625, 1.127, 13.185], [5.622, 3.816, 6.226], [9.032, 7.354, 6.07], [8.516, 5.862, 6.341], [9.586, 1.925, 12.739], [4.952, 2.414, 6.575], [1.068, 0.851, 10.657], [9.152, 8.893, 6.499], [4.192, 6.049, 6.07], [2.104, 0.169, 5.425], [2.278, 7.878, 5.384], [9.487, 4.816, 5.48], [2.446, 1.56, 10.1], [1.322, 9.87, 11.344], [5.515, 5.344, 6.742], [2.284, 7.912, 8.466], [8.317, 10.042, 10.431], [2.138, 6.531, 7.644], [2.01, 1.713, 7.613], [9.067, 10.435, 9.053], [1.59, 8.257, 11.279], [0.051, 5.651, 11.379], [8.257, 3.95, 10.897], [3.814, 0.082, 8.493], [1.738, 9.137, 7.57], [0.126, 5.342, 9.764], [3.45, 3.847, 13.463], [5.562, 6.746, 10.704], [4.354, 0.126, 13.534], [8.035, 9.947, 12.023], [0.465, 4.179, 5.905], [3.65, 2.209, 5.628], [5.14, 9.305, 10.489], [7.25, 10.145, 23.571], [2.002, 3.134, 23.589], [7.849, 8.528, 19.597], [2.002, 10.139, 23.576], [4.445, 6.631, 23.638], [2.101, 8.261, 19.387], [5.874, 3.134, 22.097], [9.689, 3.138, 23.635], [7.249, 3.142, 23.565], [0.629, 10.14, 22.105], [9.691, 6.641, 23.628], [3.124, 3.426, 19.269], [8.997, 1.33, 17.769], [9.088, 8.474, 17.948], [4.004, 8.627, 18.767], [4.844, 2.963, 18.319], [7.616, 5.084, 19.505], [2.002, 6.641, 23.587], [4.445, 3.129, 23.632], [0.631, 3.14, 22.114], [1.615, 4.859, 19.445], [8.606, 3.367, 19.567], [10.014, 4.889, 21.819], [5.299, 10.112, 18.038], [2.038, 8.387, 21.625], [9.566, 10.084, 15.884], [6.275, 10.114, 19.814], [8.355, 8.478, 12.604], [7.286, 8.388, 21.62], [8.15, 7.244, 16.652], [10.012, 8.39, 21.813], [0.971, 6.704, 20.071], [2.041, 4.892, 21.632], [8.544, 8.389, 23.202], [3.294, 1.382, 23.21], [7.792, 1.611, 19.45], [8.929, 10.272, 19.693], [7.288, 4.897, 21.616], [2.066, 1.57, 19.492], [4.445, 10.132, 23.635], [5.867, 6.353, 19.915], [9.691, 10.139, 23.628], [8.541, 1.389, 23.199], [7.285, 1.39, 21.613], [1.383, 1.144, 17.623], [5.166, 4.789, 17.568], [10.013, 1.392, 21.815], [4.758, 1.382, 21.814], [1.177, 10.129, 19.798], [8.585, 6.707, 19.963], [4.763, 4.885, 21.822], [3.294, 8.381, 23.211], [6.071, 3.144, 19.945], [4.876, 6.74, 18.167], [8.541, 4.889, 23.202], [10.197, 10.218, 17.897], [5.875, 10.135, 22.102], [0.778, 3.058, 20.004], [6.378, 1.552, 17.856], [6.517, 8.091, 17.989], [2.038, 1.394, 21.625], [4.761, 8.383, 21.82], [4.502, 6.969, 16.117], [7.251, 6.64, 23.581], [6.383, 9.936, 16.292], [0.632, 6.64, 22.11], [5.88, 6.635, 22.108], [3.297, 4.882, 23.215], [1.169, 6.506, 16.707], [1.21, 8.429, 17.619], [3.609, 10.266, 16.077], [2.832, 6.313, 18.409], [3.868, 1.024, 18.601], [3.131, 7.877, 11.616], [9.834, 2.571, 14.157], [10.19, 8.898, 14.217], [1.75, 9.184, 14.025], [2.099, 5.259, 15.45], [4.282, 4.786, 15.432], [7.755, 5.596, 17.518], [5.18, 8.717, 14.989], [3.812, 2.802, 16.501], [2.805, 0.005, 14.4], [7.816, 1.05, 15.942], [1.379, 3.557, 14.1], [2.796, 1.34, 16.506], [9.153, 0.333, 12.89], [7.109, 6.6, 12.92], [7.117, 7.348, 14.935], [10.011, 7.077, 15.641], [0.466, 5.144, 17.847], [2.064, 1.522, 14.857]]}, "structure_after_r2SCAN": {"cell_angstrom": [10.5, 10.5, 29.0], "elements": "Si O O Si O O O O O O O O O O Si O O O O Si O Si O Si O O O Si O O Si O Si Si O O O O O Si O O Si Si Si Si Si O O O O O O Si Si O O O Si Si Si Si O O O O O O Si Si O O O O Hf O O Hf Hf O O Hf O O O O O Hf Hf O O Hf Hf O O Hf O O O O O Hf O O O Hf Hf Hf O O Hf O O O Hf O O O O O O O O Hf O Hf Hf Hf Hf O O O O O O O O Hf Hf Hf Hf O O O O O O Sm O O Sm O Sm O Al Sm Sm Al O Sm O O O O", "tags": "10011111001101001000000010101101100110010001010000011001001111001111100122122122222111111222112121112121222112121222112211221121211122121222111111111111111111111111", "positions_angstrom": [[5.45, 5.15, 9.96], [6.033, 1.217, 6.399], [3.886, 8.082, 8.715], [4.6, 3.599, 12.173], [6.682, -0.006, 12.582], [0.835, 4.573, 12.266], [10.391, 0.665, 9.523], [6.809, 4.396, 10.456], [4.447, 2.524, 8.126], [1.002, 2.716, 5.362], [5.186, 2.102, 11.846], [8.341, 2.528, 11.756], [8.086, 0.843, 8.085], [1.48, 7.902, 9.825], [3.244, 1.565, 8.655], [6.092, 9.52, 7.931], [0.441, 7.153, 11.871], [9.304, 9.105, 8.134], [6.905, 5.936, 6.128], [1.547, 9.244, 5.966], [5.449, 5.414, 8.378], [9.769, 4.477, 8.595], [0.288, 3.91, 7.495], [2.596, 6.413, 6.089], [5.956, 1.845, 14.351], [10.462, 9.365, 5.687], [0.46, 1.809, 11.833], [6.982, 0.121, 7.101], [5.524, 7.888, 12.72], [4.288, 4.297, 10.686], [2.14, 1.703, 5.977], [8.927, 5.182, 11.552], [4.772, 7.938, 11.32], [4.805, 9.402, 8.902], [7.857, 9.764, 6.033], [8.964, 3.376, 9.435], [5.584, 4.623, 13.023], [8.753, 5.523, 7.905], [1.642, 5.239, 5.491], [5.475, 1.021, 13.058], [5.622, 3.816, 6.226], [9.032, 7.354, 6.07], [8.516, 5.862, 6.341], [9.509, 1.767, 12.623], [4.952, 2.414, 6.575], [1.076, 0.86, 10.633], [9.152, 8.893, 6.499], [4.192, 6.049, 6.07], [2.104, 0.169, 5.425], [2.278, 7.878, 5.384], [9.487, 4.816, 5.48], [2.425, 1.62, 10.077], [1.446, 9.916, 11.253], [5.515, 5.344, 6.742], [2.284, 7.912, 8.466], [8.152, 10.007, 10.35], [2.138, 6.531, 7.644], [2.01, 1.713, 7.613], [9.032, 10.419, 9.058], [1.664, 8.269, 11.448], [0.101, 5.587, 11.336], [8.262, 3.825, 10.817], [3.814, 0.082, 8.493], [1.738, 9.137, 7.57], [0.147, 5.322, 9.719], [3.362, 3.434, 13.172], [5.539, 6.631, 10.637], [4.249, -0.049, 13.269], [7.984, 9.816, 11.944], [0.465, 4.179, 5.905], [3.65, 2.209, 5.628], [5.199, 9.267, 10.467], [6.976, 9.931, 23.235], [1.728, 2.92, 23.252], [7.558, 8.256, 19.245], [1.728, 9.925, 23.24], [4.171, 6.417, 23.301], [1.868, 8.058, 19.073], [5.6, 2.92, 21.761], [9.415, 2.924, 23.298], [6.975, 2.927, 23.228], [0.355, 9.925, 21.768], [9.417, 6.427, 23.292], [2.872, 3.197, 19.013], [8.774, 1.128, 17.53], [8.876, 8.242, 17.636], [3.783, 8.441, 18.435], [4.56, 2.764, 18.029], [7.272, 4.747, 19.147], [1.728, 6.427, 23.251], [4.172, 2.915, 23.296], [0.357, 2.926, 21.777], [1.361, 4.637, 19.135], [8.325, 3.1, 19.359], [9.741, 4.675, 21.483], [5.073, 9.976, 17.681], [1.764, 8.173, 21.289], [9.478, 9.944, 15.619], [6.006, 9.897, 19.46], [8.314, 8.326, 12.445], [7.012, 8.174, 21.284], [8.114, 6.773, 16.474], [9.739, 8.176, 21.477], [0.696, 6.493, 19.714], [1.767, 4.677, 21.296], [8.27, 8.175, 22.866], [3.02, 1.168, 22.874], [7.528, 1.341, 19.162], [8.644, 10.01, 19.404], [7.014, 4.683, 21.28], [1.786, 1.371, 19.178], [4.171, 9.917, 23.299], [5.609, 6.209, 19.616], [9.417, 9.925, 23.292], [8.267, 1.175, 22.863], [7.011, 1.176, 21.277], [1.121, 0.906, 17.32], [5.024, 4.576, 17.363], [9.74, 1.178, 21.479], [4.484, 1.168, 21.477], [0.911, 9.91, 19.481], [8.272, 6.418, 19.464], [4.489, 4.671, 21.486], [3.02, 8.167, 22.874], [5.776, 2.975, 19.64], [4.638, 6.567, 17.879], [8.267, 4.675, 22.866], [9.951, 9.981, 17.635], [5.602, 9.921, 21.766], [0.499, 2.842, 19.654], [6.104, 1.4, 17.589], [6.323, 7.774, 17.55], [1.764, 1.18, 21.289], [4.488, 8.169, 21.483], [4.281, 6.71, 15.85], [6.977, 6.426, 23.245], [6.306, 9.871, 16.055], [0.358, 6.426, 21.774], [5.606, 6.421, 21.771], [3.023, 4.668, 22.879], [1.162, 6.26, 16.417], [1.031, 8.232, 17.285], [3.469, 9.963, 15.795], [2.61, 6.108, 18.145], [3.567, 0.817, 18.177], [3.212, 7.738, 11.574], [9.574, 2.392, 14.072], [10.102, 8.616, 14.015], [1.769, 8.797, 13.41], [2.084, 5.092, 15.132], [4.295, 4.496, 15.112], [7.665, 5.053, 17.152], [5.197, 8.443, 14.836], [3.465, 2.594, 16.209], [2.71, -0.332, 14.085], [7.754, 1.051, 15.575], [1.298, 3.268, 14.013], [2.588, 1.024, 16.265], [9.209, 0.157, 12.684], [7.107, 6.31, 12.703], [7.097, 6.987, 14.788], [9.935, 6.768, 15.404], [0.372, 4.844, 17.43], [1.836, 1.07, 14.601]]}, "notes_on_the_results": {"known_limit": "Where our DFT code holds a lanthanide's 4f shell in the core, it uses pslibrary's PAW files with an added f projector. That projector was set by agreement with VASP, so a repeat in VASP isn't wholly independent. "}, "run_times": ["melt and quench of 2 cells with the learned potential PET-MAD, 64 runs (164 atoms): 2,030 to 4,439 s each on 4 vCPUs (AMD EPYC, Intel Xeon).", "r²SCAN relaxation in our DFT code, 128 runs (164 atoms): 111 to 1,265 s each on 16 vCPUs (AMD EPYC, Intel Xeon).", "HSE06 single point in our DFT code, 4 runs (164 atoms): 467 to 897 s each on 16 vCPUs (AMD EPYC, Intel Xeon)."]}